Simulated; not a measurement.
{"formula": "RbAlO2", "space_group": "Fd-3m", "property": "relaxed structure and formation energy", "method": {"name": "r²SCAN", "program": "dft", "known_error": "On oxides and halides in our tests, it missed measured formation enthalpies by 0.07 eV per atom and volumes by 1% on average. Its competing phases and elements may have used any of our builds. Put on one zero, their energies agreed within 0.13 meV per atom in nine of ten, but about one magnetic run in fifty ended in another state."}, "notes": ["The hull is built from a list of measured and predicted phases of these elements, in the same method. Most of those were relaxed by a learned potential and then loosely by DFT, which in a few left the potential's cell as it was.", "The formation energy is relative to bcc Rb, fcc Al and O₂ molecules.", "A real form can lie above another if it is made at high pressure or temperature. DFT can also misrank two forms, as r²SCAN puts rutile above anatase, and hcp Co above bcc.", "The gap in r²SCAN is typically 20 to 30% too narrow, by our tests."], "caution": "Some of these results are doubtful; see the notes after them.", "structure": {"origin_choice": 2, "cell": {"a": 8.024}, "sites": [["Rb", "8a", 0.125, 0.125, 0.125], ["Al", "8b", 0.375, 0.375, 0.375], ["O", "16d", 0.5, 0.5, 0.5]], "relaxed_in": "r²SCAN", "before_relaxation": {"source": "a calculated one from the Materials Project", "space_group": "Fd-3m", "origin_choice": 2, "cell": {"a": 8.022}, "sites": [["Rb", "8a", 0.125, 0.125, 0.125], ["Al", "8b", 0.375, 0.375, 0.375], ["O", "16d", 0.5, 0.5, 0.5]]}}, "values": {"formation_energy_eV_per_atom": -2.765, "energy_above_hull_meV_per_atom": 22, "cohesive_energy_eV_per_atom": 5.27, "band_gap_eV": 4.26, "gap_is_direct": true, "least_direct_gap_eV": 4.26, "density_g_per_cm3": 3.71, "volume_Å3_per_atom": 16.15, "magnetic_order": "none", "dimensions_of_bonding": 3, "is_polar": false, "nearest_neighbours_Å": {"Al–O": 1.74, "Rb–O": 3.33}, "neighbours": {"Rb": "12 O at 3.33 Å", "Al": "4 O at 1.74 Å [AlO₄ tetrahedron]", "O": "2 Al at 1.74 Å (180° apart) and 6 Rb at 3.33 Å"}, "shortest_distances_of_other_pairs_Å": {"Rb–Rb": 3.47, "Rb–Al": 3.47, "Al–Al": 3.47}, "lowest_mixture_of_other_formulas": [{"formula": "Rb3AlO3", "space_group": "C2/m", "share_of_atoms": 0.547, "formation_energy_eV_per_atom": -2.108, "structure_is_from": "the Materials Project"}, {"formula": "RbAl11O17", "space_group": "P6_3/mmc", "share_of_atoms": 0.453, "formation_energy_eV_per_atom": -3.249, "structure_is_from": "the Materials Project"}], "energy_above_that_mixture_meV_per_atom": -139}, "measured": ["Measured: volume 15.47 Å³/atom (diffraction)."], "notes_on_the_results": {"notes": ["A learned potential took the relaxation's first steps, and DFT finished it. Its relaxation looked for no distortion of lower symmetry, except any that an order of spins or orbitals brings. A separate calculation of its harmonic phonons, in the same method, gave an imaginary mode. That may mean that the crystal would distort at 0 K. These values are for the structure as given.", "Through its 4 O, Al shares corners with 4 Al (Al–O–Al 180°). That count leaves out Rb.", "The crystal lies 22 meV per atom above another structure of this formula, one from OQMD in space group Pbca. That structure has a formation energy of −2.786 eV per atom and 15.4 Å³ per atom, and is listed with 64 atoms in its primitive cell. On its own mesh of k-points, that structure's gap is 4.8 eV in r²SCAN.", "The relaxed crystal is itself among the listed phases, one from the Materials Project, and the Materials Project or the COD lists a sample in its space group.", "No moments survive from a start with parallel spins.", "The band gap is direct, at Γ. The valence bands are as high at L, to within 0.01 eV."]}, "run_times": {"relaxation_and_ground_state": ["r²SCAN single point, 2 runs (8 atoms): 3 s (7×7×7 k-mesh) and 5 s (4×4×4 k-mesh, spin-polarised) on 4 vCPUs.", "r²SCAN relaxation (8 atoms, 4×4×4 k-mesh, 4 steps): 5 s on 4 vCPUs (Intel Xeon 6975P-C).", "r²SCAN single point with band energies, 2 runs (8 atoms, 4×4×4 k-mesh): 5 s (bands at 33 k-points) and 5 s (bands at 12 k-points) on 4 vCPUs (Intel Xeon 6975P-C).", "Together these used 92 vCPU-seconds."]}}